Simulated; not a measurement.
{"series": "On β-PbF₂(111), one Pb atom takes one Br after another", "what_changes": "their number", "about": "These values are gathered from the members' own records, and the series may have further members that aren't given here. A pair of members is compared in the methods that have both. The methods disagree on it if two put it in opposite orders, each by more than any stated margin, and it's otherwise too close to tell if one is within that margin. Signs are counted likewise. A percentage is null where the mean size is within the margin. Agreement between methods doesn't show that they're right.", "quantities": [{"quantity": "the energy for the atom to leave with its ligands, in eV", "methods_and_checks": ["A model of a step in thermal atomic layer etching. Materials and reagents are varied systematically, so this pair needn't be a known or workable etch. Each value is the energy of its equation's right side less the left, so a large positive one is a very unfavourable step. What isn't in square brackets is a gas. Each gas is the one written molecule, though some would condense or form dimers, as those of Al and Ga do strongly. Plane-wave PAW DFT, with no zero-point terms. Learned potentials proposed the structures, r²SCAN+rVV10 converged them, and any other method is a single point on those. RPBE has no dispersion term, so can put a state that dispersion binds, as it does a large adsorbed molecule, far too high. This sort missed our check against the temperatures at which chlorosilanes and TiCl₄ begin to etch fluoride powders, which tests only an order. Over 17 cases, the energy of an atom's whole removal from one flat face in r²SCAN+rVV10 put 28 of 38 like pairs (74%) in the measured order, where the mark was 75% and chance gives 50%. Those cases rest on seven slabs, and no other ligand or sort of surface was tested. With two or more ligands on the atom, one search alone can miss a far lower form. "], "members": [{"member": "1", "note": "[Pb with 1 Br] → [vacancy] + PbFBr. With 1 Br, 1 of the surface's own F has gone to a new site, and that state's energy includes this, on which the methods can differ much. With a first anionic ligand this site rebuilds locally, which in three cases gained only 0.1 to 0.2 eV in r²SCAN+rVV10. The other methods probably differ mostly over that, and not over the exchange. The vacancy rebuilds likewise. The whole face can rebuild to a lower form. Its own record lists a doubt.", "r²SCAN+rVV10": 2.91, "HSE06-D3(BJ)": 3.04, "rev-vdW-DF2": 2.85, "RPBE": 1.79, "ωB97M-V": 2.94}, {"member": "2", "note": "[Pb with 2 Br] → [vacancy] + PbBr₂. With 2 Br, 4 of the surface's own F have gone to new sites, and that state's energy includes this, on which the methods can differ much. With a first anionic ligand this site rebuilds locally, which in three cases gained only 0.1 to 0.2 eV in r²SCAN+rVV10. The other methods probably differ mostly over that, and not over the exchange. The vacancy rebuilds likewise. The whole face can rebuild to a lower form. Its own record lists a doubt.", "r²SCAN+rVV10": 2.95, "HSE06-D3(BJ)": 2.95, "rev-vdW-DF2": 2.56, "RPBE": 0.98, "ωB97M-V": 2.97}], "agreement": {"margin": 0.03, "all methods but RPBE": {"on_each_member's_sign": {"agree": 2, "disagree": 0}, "on_each_pair's_order": {"agree": 0, "disagree": 1}}, "all methods": {"on_each_member's_sign": {"agree": 2, "disagree": 0}, "on_each_pair's_order": {"agree": 0, "disagree": 1}}, "HSE06-D3(BJ) against r²SCAN+rVV10": {"on_each_member's_sign": {"agree": 2, "disagree": 0}, "on_each_pair's_order": {"agree": 0, "disagree": 1}, "mean_difference": 0.065, "mean_absolute_difference_as_percent_of_the_mean_size": 2.2, "mean_absolute_difference_in_changes_between_members_as_percent_of_their_mean_size": 325.0}, "rev-vdW-DF2 against r²SCAN+rVV10": {"on_each_member's_sign": {"agree": 2, "disagree": 0}, "on_each_pair's_order": {"agree": 0, "disagree": 1}, "mean_difference": -0.225, "mean_absolute_difference_as_percent_of_the_mean_size": 7.7, "mean_absolute_difference_in_changes_between_members_as_percent_of_their_mean_size": 825.0}, "ωB97M-V against r²SCAN+rVV10": {"on_each_member's_sign": {"agree": 2, "disagree": 0}, "on_each_pair's_order": {"agree": 0, "disagree": 0, "too_close_to_tell": 1}, "mean_difference": 0.025, "mean_absolute_difference_as_percent_of_the_mean_size": 0.9, "mean_absolute_difference_in_changes_between_members_as_percent_of_their_mean_size": 25.0}, "RPBE against r²SCAN+rVV10": {"on_each_member's_sign": {"agree": 2, "disagree": 0}, "on_each_pair's_order": {"agree": 0, "disagree": 1}, "mean_difference": -1.55, "mean_absolute_difference_as_percent_of_the_mean_size": 52.7, "mean_absolute_difference_in_changes_between_members_as_percent_of_their_mean_size": 2125.0}}}, {"quantity": "the energy of the whole removal from this site, in eV", "methods_and_checks": ["A model of a step in thermal atomic layer etching. Materials and reagents are varied systematically, so this pair needn't be a known or workable etch. Each value is the energy of its equation's right side less the left, so a large positive one is a very unfavourable step. What isn't in square brackets is a gas. Each gas is the one written molecule, though some would condense or form dimers, as those of Al and Ga do strongly. Plane-wave PAW DFT, with no zero-point terms. Learned potentials proposed the structures, r²SCAN+rVV10 converged them, and any other method is a single point on those. RPBE has no dispersion term, so can put a state that dispersion binds, as it does a large adsorbed molecule, far too high. This sort missed our check against the temperatures at which chlorosilanes and TiCl₄ begin to etch fluoride powders, which tests only an order. Over 17 cases, the energy of an atom's whole removal from one flat face in r²SCAN+rVV10 put 28 of 38 like pairs (74%) in the measured order, where the mark was 75% and chance gives 50%. Those cases rest on seven slabs, and no other ligand or sort of surface was tested. With two or more ligands on the atom, one search alone can miss a far lower form. "], "members": [{"member": "1", "note": "[surface] + HBr → [vacancy] + PbFBr + HF. With a first anionic ligand this site rebuilds locally, which in three cases gained only 0.1 to 0.2 eV in r²SCAN+rVV10. The other methods probably differ mostly over that, and not over the exchange. The vacancy rebuilds likewise. The whole face can rebuild to a lower form. Its own record lists a doubt.", "r²SCAN+rVV10": 2.26, "HSE06-D3(BJ)": 2.52, "rev-vdW-DF2": 2.77, "RPBE": 2.39, "ωB97M-V": 2.32}, {"member": "2", "note": "[surface] + 2 HBr → [vacancy] + PbBr₂ + 2 HF. With a first anionic ligand this site rebuilds locally, which in three cases gained only 0.1 to 0.2 eV in r²SCAN+rVV10. The other methods probably differ mostly over that, and not over the exchange. The vacancy rebuilds likewise. The whole face can rebuild to a lower form. Its own record lists a doubt.", "r²SCAN+rVV10": 1.62, "HSE06-D3(BJ)": 1.76, "rev-vdW-DF2": 2.17, "RPBE": 1.8, "ωB97M-V": 1.69}], "agreement": {"margin": 0.03, "all methods but RPBE": {"on_each_member's_sign": {"agree": 2, "disagree": 0}, "on_each_pair's_order": {"agree": 1, "disagree": 0}}, "all methods": {"on_each_member's_sign": {"agree": 2, "disagree": 0}, "on_each_pair's_order": {"agree": 1, "disagree": 0}}, "HSE06-D3(BJ) against r²SCAN+rVV10": {"on_each_member's_sign": {"agree": 2, "disagree": 0}, "on_each_pair's_order": {"agree": 1, "disagree": 0}, "mean_difference": 0.2, "mean_absolute_difference_as_percent_of_the_mean_size": 10.3, "mean_absolute_difference_in_changes_between_members_as_percent_of_their_mean_size": 18.8}, "rev-vdW-DF2 against r²SCAN+rVV10": {"on_each_member's_sign": {"agree": 2, "disagree": 0}, "on_each_pair's_order": {"agree": 1, "disagree": 0}, "mean_difference": 0.53, "mean_absolute_difference_as_percent_of_the_mean_size": 27.3, "mean_absolute_difference_in_changes_between_members_as_percent_of_their_mean_size": 6.2}, "ωB97M-V against r²SCAN+rVV10": {"on_each_member's_sign": {"agree": 2, "disagree": 0}, "on_each_pair's_order": {"agree": 1, "disagree": 0}, "mean_difference": 0.065, "mean_absolute_difference_as_percent_of_the_mean_size": 3.4, "mean_absolute_difference_in_changes_between_members_as_percent_of_their_mean_size": 1.6}, "RPBE against r²SCAN+rVV10": {"on_each_member's_sign": {"agree": 2, "disagree": 0}, "on_each_pair's_order": {"agree": 1, "disagree": 0}, "mean_difference": 0.155, "mean_absolute_difference_as_percent_of_the_mean_size": 8.0, "mean_absolute_difference_in_changes_between_members_as_percent_of_their_mean_size": 7.8}}}, {"quantity": "the energy of the whole removal from the bulk crystal, in eV", "methods_and_checks": ["A model of a step in thermal atomic layer etching. Materials and reagents are varied systematically, so this pair needn't be a known or workable etch. Each value is the energy of its equation's right side less the left, so a large positive one is a very unfavourable step. What isn't in square brackets is a gas. Each gas is the one written molecule, though some would condense or form dimers, as those of Al and Ga do strongly. Plane-wave PAW DFT, with no zero-point terms. Learned potentials proposed the structures, r²SCAN+rVV10 converged them, and any other method is a single point on those. RPBE has no dispersion term, so can put a state that dispersion binds, as it does a large adsorbed molecule, far too high. This sort missed our check against the temperatures at which chlorosilanes and TiCl₄ begin to etch fluoride powders, which tests only an order. Over 17 cases, the energy of an atom's whole removal from one flat face in r²SCAN+rVV10 put 28 of 38 like pairs (74%) in the measured order, where the mark was 75% and chance gives 50%. Those cases rest on seven slabs, and no other ligand or sort of surface was tested. With two or more ligands on the atom, one search alone can miss a far lower form. "], "members": [{"member": "1", "note": "[Pb's share of the crystal] + HBr → PbFBr + HF. Its own record lists a doubt.", "r²SCAN+rVV10": 2.0, "HSE06-D3(BJ)": 1.78, "rev-vdW-DF2": 1.74, "RPBE": 0.86, "ωB97M-V": 1.95}, {"member": "2", "note": "[Pb's share of the crystal] + 2 HBr → PbBr₂ + 2 HF. Its own record lists a doubt.", "r²SCAN+rVV10": 1.35, "HSE06-D3(BJ)": 1.01, "rev-vdW-DF2": 1.14, "RPBE": 0.27, "ωB97M-V": 1.31}], "agreement": {"margin": 0.03, "all methods but RPBE": {"on_each_member's_sign": {"agree": 2, "disagree": 0}, "on_each_pair's_order": {"agree": 1, "disagree": 0}}, "all methods": {"on_each_member's_sign": {"agree": 2, "disagree": 0}, "on_each_pair's_order": {"agree": 1, "disagree": 0}}, "HSE06-D3(BJ) against r²SCAN+rVV10": {"on_each_member's_sign": {"agree": 2, "disagree": 0}, "on_each_pair's_order": {"agree": 1, "disagree": 0}, "mean_difference": -0.28, "mean_absolute_difference_as_percent_of_the_mean_size": 16.7, "mean_absolute_difference_in_changes_between_members_as_percent_of_their_mean_size": 18.5}, "rev-vdW-DF2 against r²SCAN+rVV10": {"on_each_member's_sign": {"agree": 2, "disagree": 0}, "on_each_pair's_order": {"agree": 1, "disagree": 0}, "mean_difference": -0.235, "mean_absolute_difference_as_percent_of_the_mean_size": 14.0, "mean_absolute_difference_in_changes_between_members_as_percent_of_their_mean_size": 7.7}, "ωB97M-V against r²SCAN+rVV10": {"on_each_member's_sign": {"agree": 2, "disagree": 0}, "on_each_pair's_order": {"agree": 1, "disagree": 0}, "mean_difference": -0.045, "mean_absolute_difference_as_percent_of_the_mean_size": 2.7, "mean_absolute_difference_in_changes_between_members_as_percent_of_their_mean_size": 1.5}, "RPBE against r²SCAN+rVV10": {"on_each_member's_sign": {"agree": 2, "disagree": 0}, "on_each_pair's_order": {"agree": 1, "disagree": 0}, "mean_difference": -1.11, "mean_absolute_difference_as_percent_of_the_mean_size": 66.3, "mean_absolute_difference_in_changes_between_members_as_percent_of_their_mean_size": 9.2}}}, {"quantity": "the energy of the whole removal from this site by that reagent, in eV", "methods_and_checks": ["A model of a step in thermal atomic layer etching. Materials and reagents are varied systematically, so this pair needn't be a known or workable etch. Each value is the energy of its equation's right side less the left, so a large positive one is a very unfavourable step. What isn't in square brackets is a gas. Each gas is the one written molecule, though some would condense or form dimers, as those of Al and Ga do strongly. Plane-wave PAW DFT, with no zero-point terms. Learned potentials proposed the structures, r²SCAN+rVV10 converged them, and any other method is a single point on those. RPBE has no dispersion term, so can put a state that dispersion binds, as it does a large adsorbed molecule, far too high. This sort missed our check against the temperatures at which chlorosilanes and TiCl₄ begin to etch fluoride powders, which tests only an order. Over 17 cases, the energy of an atom's whole removal from one flat face in r²SCAN+rVV10 put 28 of 38 like pairs (74%) in the measured order, where the mark was 75% and chance gives 50%. Those cases rest on seven slabs, and no other ligand or sort of surface was tested. With two or more ligands on the atom, one search alone can miss a far lower form. "], "members": [{"member": "1", "note": "[surface] + SiBr₄ → [vacancy] + PbFBr + SiFBr₃. With a first anionic ligand this site rebuilds locally, which in three cases gained only 0.1 to 0.2 eV in r²SCAN+rVV10. The other methods probably differ mostly over that, and not over the exchange. The vacancy rebuilds likewise. The whole face can rebuild to a lower form. Its own record lists a doubt.", "r²SCAN+rVV10": 1.71, "HSE06-D3(BJ)": 2.12, "rev-vdW-DF2": 2.29, "RPBE": 1.93, "ωB97M-V": 1.79}, {"member": "2", "note": "[surface] + 2 SiBr₄ → [vacancy] + PbBr₂ + 2 SiFBr₃. With a first anionic ligand this site rebuilds locally, which in three cases gained only 0.1 to 0.2 eV in r²SCAN+rVV10. The other methods probably differ mostly over that, and not over the exchange. The vacancy rebuilds likewise. The whole face can rebuild to a lower form. Its own record lists a doubt.", "r²SCAN+rVV10": 0.52, "HSE06-D3(BJ)": 0.95, "rev-vdW-DF2": 1.21, "RPBE": 0.89, "ωB97M-V": 0.62}], "agreement": {"margin": 0.03, "all methods but RPBE": {"on_each_member's_sign": {"agree": 2, "disagree": 0}, "on_each_pair's_order": {"agree": 1, "disagree": 0}}, "all methods": {"on_each_member's_sign": {"agree": 2, "disagree": 0}, "on_each_pair's_order": {"agree": 1, "disagree": 0}}, "HSE06-D3(BJ) against r²SCAN+rVV10": {"on_each_member's_sign": {"agree": 2, "disagree": 0}, "on_each_pair's_order": {"agree": 1, "disagree": 0}, "mean_difference": 0.42, "mean_absolute_difference_as_percent_of_the_mean_size": 37.7, "mean_absolute_difference_in_changes_between_members_as_percent_of_their_mean_size": 1.7}, "rev-vdW-DF2 against r²SCAN+rVV10": {"on_each_member's_sign": {"agree": 2, "disagree": 0}, "on_each_pair's_order": {"agree": 1, "disagree": 0}, "mean_difference": 0.635, "mean_absolute_difference_as_percent_of_the_mean_size": 57.0, "mean_absolute_difference_in_changes_between_members_as_percent_of_their_mean_size": 9.2}, "ωB97M-V against r²SCAN+rVV10": {"on_each_member's_sign": {"agree": 2, "disagree": 0}, "on_each_pair's_order": {"agree": 1, "disagree": 0}, "mean_difference": 0.09, "mean_absolute_difference_as_percent_of_the_mean_size": 8.1, "mean_absolute_difference_in_changes_between_members_as_percent_of_their_mean_size": 1.7}, "RPBE against r²SCAN+rVV10": {"on_each_member's_sign": {"agree": 2, "disagree": 0}, "on_each_pair's_order": {"agree": 1, "disagree": 0}, "mean_difference": 0.295, "mean_absolute_difference_as_percent_of_the_mean_size": 26.5, "mean_absolute_difference_in_changes_between_members_as_percent_of_their_mean_size": 12.6}}}]}